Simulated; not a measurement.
{"formula": "InTaS2", "space_group": "P6_3/mmc", "property": "surface energy and work function", "of": {"face": "(0 0 0 1)", "termination": "half a plane of In, with S at 2.64 Å beneath it as cut"}, "method": {"name": "r²SCAN+rVV10 on a slab", "program": "dft"}, "notes": ["The cut leaves half of one plane on each side, and a face that ends in a whole plane can have very different values.", "The cut breaks 31.4 In–S (3.27 Å) and 21.0 In–In (3.32 Å) bonds per nm², for the two new faces together.", "The slab is bare and stoichiometric. A learned potential (PET-OMat) chose its cut and starting positions, from which r²SCAN+rVV10 relaxed it.", "The values leave out spin–orbit coupling."], "caution": "Some of these results are doubtful; see the notes after them.", "structure": {"cell": {"a": 3.32, "c": 16.821}, "sites": [["In", "2a", 0, 0, 0], ["Ta", "2b", 0, 0, 0.25], ["S", "4f", "1/3", "2/3", 0.1572]], "relaxed_in": "r²SCAN+rVV10", "starting_structure": "a calculated one from the Materials Project", "slab": {"atoms": 16, "thickness_A": 16.8, "surface_cell": {"a": 3.32, "b": 5.75, "gamma": 90.0}}}, "values": {"surface_energy_J_per_m2": null, "work_function_eV": null}, "ground_state": {"method": "r²SCAN+rVV10", "program": "dft", "energy_above_hull_meV_per_atom": 41, "magnetic_order": "none"}, "notes_on_the_results": {"notes": ["More than 3.5 Å below the face, neighbouring atoms move 0.8 Å against each other as the slab relaxes, so it may no longer be a piece of this crystal. So its figures are unreliable, and none is given as a value.", "The remaining notes are on the crystal's structure and ground state.", "The crystal lies 41 meV per atom above another structure of this formula, one from the Materials Project in space group P-6m2."], "on_the_method": {"known_error": "None applies, since it gives no value."}}, "run_times": {"this_property": ["The learned potential PET-OMat, first guess at the structure, which DFT may not use (8 atoms): 8 s on 4 vCPUs (AMD EPYC).", "The learned potential PET-OMat, screening and relaxations of candidate slabs (at most 112 atoms, 14 faces): 7.6 min on 16 vCPUs (AMD EPYC).", "r²SCAN+rVV10 relaxation in a fixed cell (16 atoms, 77 k-points, cell with vacuum, 8 steps): 23 s on 16 vCPUs (AMD EPYC).", "r²SCAN+rVV10 single point, 2 runs (16 atoms): 18 s (170 k-points, cell with vacuum) and 20 s (680 k-points) on 16 vCPUs (AMD EPYC).", "Together these used 2.3 vCPU-hours."]}}